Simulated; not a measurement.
{"formula": "C7H7N3O", "space_group": "P2_1/c", "property": "effective masses", "method": {"name": "r²SCAN+rVV10 without spin–orbit coupling or phonons, as the bare bands' conductivity masses, averaged over each edge's carriers at 300 K", "program": "The DFT code and BoltzTraP2 26.3.1"}, "notes": ["A carrier's mass is the harmonic mean over directions.", "The distance to the next band is the least at one k-point, among the states within 0.1 eV of the edge.", "Coordinates of k are in the reciprocal axes of the conventional cell.", "The remaining notes are on the crystal's structure and ground state.", "In a crystal of molecules, the gap in r²SCAN+rVV10 was typically 35 to 45% narrower than by G₀W₀ in our tests."], "structure": {"cell": {"a": 7.197, "b": 9.855, "c": 9.073, "beta": 94.06}, "sites": [["C", "4e", 0.0833, 0.0246, 0.176], ["C", "4e", 0.214, 0.5099, 0.9415], ["C", "4e", 0.2305, 0.6494, 0.963], ["C", "4e", 0.2733, 0.085, 0.5504], ["C", "4e", 0.3111, 0.6906, 0.0984], ["C", "4e", 0.3547, 0.042, 0.687], ["C", "4e", 0.3727, 0.5963, 0.2084], ["H", "4e", 0.0269, 0.5944, 0.3631], ["H", "4e", 0.0249, 0.5771, 0.6844], ["H", "4e", 0.1832, 0.7212, 0.8782], ["H", "4e", 0.249, 0.1164, 0.0517], ["H", "4e", 0.3272, 0.7015, 0.6193], ["H", "4e", 0.4007, 0.1138, 0.7721], ["H", "4e", 0.4367, 0.6332, 0.3125], ["O", "4e", 0.2297, 0.0215, 0.084], ["N", "4e", 0.1448, 0.0673, 0.326], ["N", "4e", 0.1613, 0.1995, 0.3594], ["N", "4e", 0.2371, 0.2121, 0.493]], "relaxed_in": "r²SCAN+rVV10", "starting_structure": "a measured one from the Crystallography Open Database"}, "values": {"electron_mass_mₑ": 7.3, "electron_masses_by_direction_mₑ": {"along a": 2.9, "along b": 30, "normal to the ab plane": 38}, "electron_density_of_states_mass_mₑ": 7.8, "effective_density_of_conduction_states_at_300_K_per_cm3": 5.5e+20, "conduction_bottom_at": "zone-boundary point k = (0.5, 0, 0)", "distance_to_the_next_conduction_band_eV": 0.0, "hole_mass_mₑ": 4.2, "hole_masses_by_direction_mₑ": {"at 23° from the normal to the bc plane": 2.8, "at 14° from [10−1]": 3.5, "along b": 15}, "hole_density_of_states_mass_mₑ": 4.2, "effective_density_of_valence_states_at_300_K_per_cm3": 2.1e+20, "valence_top_at": "zone-boundary point k = (0.5, 0, 0)", "distance_to_the_next_valence_band_eV": 0.0}, "ground_state": {"method": "r²SCAN+rVV10", "program": "dft", "energy_above_hull_meV_per_atom": 264, "magnetic_order": "none"}, "notes_on_the_results": {"notes": ["The remaining notes are on the crystal's structure and ground state.", "Its volume ends 8% smaller than in the measured structure from which it began. The calculation leaves out thermal and zero-point expansion."], "on_the_method": {"known_error": "We have no test on crystals of molecules or on bands as narrow as its electrons' and holes', whose masses depend strongly on the functional, and whose real carriers often hop as small polarons."}}, "run_times": {"this_property": ["r²SCAN+rVV10 single point with band energies, 5 runs (72 atoms, 16 k-points): from 11 s (bands at 12 k-points) to 2.9 min (bands at 320 k-points) on 16 vCPUs, summing to 5.8 min.", "BoltzTraP2, band interpolation and Boltzmann transport (72 atoms, 10 bands, 223 irreducible k-points): 4 s on 4 vCPUs (AMD EPYC).", "Together these used 94 vCPU-minutes."]}}